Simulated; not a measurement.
{"formula": "CrFeRh4Ga2", "space_group": "P4/mmm", "property": "relaxed structure and formation energy", "method": {"name": "r²SCAN", "program": "dft", "known_error": "On magnetic metals in our tests, it missed measured formation enthalpies by 0.08 eV per atom and volumes by 2% on average. Its competing phases and elements may have used any of our builds. Put on one zero, their energies agreed within 0.13 meV per atom in nine of ten, but about one magnetic run in fifty ended in another state."}, "notes": ["The hull is built from a list of measured and predicted phases of these elements, in the same method. Most of those were relaxed by a learned potential and then loosely by DFT, which in a few left the potential's cell as it was.", "In our tests the cohesive energies of 22 transition metals missed by 0.4 eV per atom on average, and a compound carries its elements' errors in proportion.", "The states at the Fermi level are averaged over about 0.1 eV.", "A label such as Ga1 counts that element's sites, in the structure's order.", "Our list of phases has no other structure of this formula, so none was compared.", "r²SCAN puts the magnetic metals Cr, Fe and Co too low in energy beside many of their compounds, so one that has been made can seem unstable, most of all where that element is among its competing phases. In our tests, the formation energies of CoSb, Co₂P, Zr₂Co, HfCo₂, FeGe, FeSi and Cr₃Si lay about 0.1 to 0.2 eV per atom above measured ones, but those of Pt's alloys with Cr or Fe (CrPt₃, FePt, FePt₃ and Fe₃Pt) lay about as far below.", "r²SCAN can give a metal moments that are too large, or that the real one lacks, and can choose the wrong order."], "structure": {"cell": {"a": 4.258, "c": 5.959}, "sites": [["Cr", "1a", 0, 0, 0], ["Fe", "1d", 0.5, 0.5, 0.5], ["Rh", "4i", 0, 0.5, 0.2528], ["Ga", "1b", 0, 0, 0.5], ["Ga", "1c", 0.5, 0.5, 0]], "relaxed_in": "r²SCAN", "before_relaxation": {"source": "a calculated one from the Open Quantum Materials Database", "space_group": "P4/mmm", "cell": {"a": 4.091, "c": 6.578}, "sites": [["Cr", "1a", 0, 0, 0], ["Fe", "1d", 0.5, 0.5, 0.5], ["Rh", "4i", 0, 0.5, 0.2513], ["Ga", "1b", 0, 0, 0.5], ["Ga", "1c", 0.5, 0.5, 0]]}}, "values": {"formation_energy_eV_per_atom": -0.531, "energy_above_hull_meV_per_atom": 0, "cohesive_energy_eV_per_atom": 4.98, "band_gap_eV": 0.0, "states_at_fermi_level_per_eV_per_atom": 0.24, "unenhanced_sommerfeld_coefficient_mJ_per_K2_per_mol_of_atoms": 0.57, "density_g_per_cm3": 10.13, "volume_Å3_per_atom": 13.51, "magnetic_order": "ferromagnetic", "kind_of_order_is_decided_in_this_method": true, "net_moment_μB_per_formula_unit": 8.02, "dimensions_of_bonding": 3, "is_polar": false, "nearest_neighbours_Å": {"Fe–Rh": 2.59, "Rh–Ga": 2.59, "Cr–Rh": 2.61}, "neighbours": {"Cr": "8 Rh at 2.61 Å and 6 Ga (2 at 2.98 and 4 at 3.01 Å)", "Fe": "8 Rh at 2.59 Å and 6 Ga (2 at 2.98 and 4 at 3.01 Å)", "Rh": "2 Fe at 2.59 Å, 4 Ga (2 at 2.59 and 2 at 2.61 Å), 2 Cr at 2.61 Å and 6 Rh (1 at 2.95 and 5 at 3.01 Å)", "Ga1": "8 Rh at 2.59 Å, 2 Cr at 2.98 Å and 4 Fe at 3.01 Å", "Ga2": "8 Rh at 2.61 Å, 2 Fe at 2.98 Å and 4 Cr at 3.01 Å"}, "lowest_mixture_of_other_formulas": [{"formula": "Rh2CrGa", "space_group": "Fm-3m", "share_of_atoms": 0.5, "formation_energy_eV_per_atom": -0.492, "structure_is_from": "the Materials Project"}, {"formula": "Rh2FeGa", "space_group": "Fm-3m", "share_of_atoms": 0.5, "formation_energy_eV_per_atom": -0.548, "structure_is_from": "the Materials Project"}], "energy_above_that_mixture_meV_per_atom": -11}, "notes_on_the_results": {"notes": ["DFT reaches this structure both by itself and after a learned potential has taken the relaxation's first steps. No distortion of lower symmetry was looked for, except any that an order of spins or orbitals brings, so the crystal may be unstable against one.", "The formation energy is relative to antiferromagnetic bcc Cr, ferromagnetic bcc Fe, fcc Rh and α-Ga.", "Its electrons could fill whole bands, but these overlap the next by at least 1.01 eV."]}, "run_times": {"relaxation_and_ground_state": ["The learned potential PET-OMat, first guess at the structure, which DFT may not use (8 atoms): 10 s on 4 vCPUs (AMD EPYC).", "r²SCAN single point, 19 runs: from 8 s (8 atoms, 96 k-points, spin-polarised) to 38 s (16 atoms, 196 k-points, spin-polarised, light settings) on 4 vCPUs (AMD EPYC), summing to 5.7 min.", "r²SCAN single point, 9 runs (spin-polarised): from 14 s (16 atoms, 250 k-points, light settings) to 45 s (32 atoms, 128 k-points, light settings) on 16 vCPUs (AMD EPYC), summing to 3.2 min.", "r²SCAN relaxation, 3 runs (spin-polarised, 6 steps): from 12 s (8 atoms, 360 k-points) to 40 s (32 atoms, 100 k-points) on 16 vCPUs (AMD EPYC), summing to 75 s.", "r²SCAN relaxation, 2 runs (8 atoms, spin-polarised): 14 s (150 k-points, 3 steps) and 21 s (128 k-points, 7 steps) on 4 vCPUs (AMD EPYC).", "r²SCAN single point with band energies (8 atoms, 768 k-points, bands at 207 k-points, spin-polarised): 14 s on 16 vCPUs (AMD EPYC).", "r²SCAN single point with band energies, 3 runs (8 atoms, 768 k-points, spin-polarised): from 27 s (bands at 14 k-points) to 28 s (bands at 4 k-points) on 4 vCPUs (AMD EPYC), summing to 82 s.", "Together these used 1.8 vCPU-hours."]}}